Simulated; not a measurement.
{"formula": "ScCrTeO6", "space_group": "P-31c", "property": "Bader charges", "method": {"name": "r²SCAN+U (U = 1 eV on Cr), with Bader's analysis of the density", "program": "our DFT code", "known_error": "In our tests on over 100 crystals, our DFT code's and VASP's mean charges of an element differed by 0.01 e in the median, and by about 0.3 e at most, in perchlorates, where our DFT code's match a calculation with all the electrons."}, "notes": ["A Bader charge is not an oxidation state: in a salt it's usually smaller, and in an alloy it also counts how the atoms share the space.", "Our own script averages the atoms' charges, and gives any maximum of the density on a bond between two like atoms of a non-metal or metalloid to those atoms.", "The values leave out spin–orbit coupling.", "The remaining notes are on the crystal's structure and ground state.", "In our tests on oxides, the gap in r²SCAN with a U missed measured ones by 0.5 eV on average, and was about as often too wide as too narrow.", "r²SCAN+U can choose the wrong magnetic order, or give one to a crystal that really has none."], "structure": {"cell": {"a": 5.056, "c": 9.101}, "sites": [["Sc", "2b", 0, 0, 0], ["Cr", "2c", "1/3", "2/3", 0.25], ["Te", "2d", "2/3", "1/3", 0.25], ["O", "12i", 0.0085, 0.3537, 0.6341]], "relaxed_in": "r²SCAN+U (U = 1 eV on Cr)", "starting_structure": "a calculated one from the Open Quantum Materials Database"}, "values": {"mean_charges_e": {"Sc": 2.21, "Cr": 1.89, "Te": 3.44, "O": -1.26}, "mean_basin_volumes_Å3": {"Sc": 8.7, "Cr": 7.6, "Te": 8.3, "O": 12.7}}, "ground_state": {"method": "r²SCAN+U", "program": "our DFT code", "energy_above_hull_meV_per_atom": 21, "magnetic_order": "antiferromagnetic"}, "run_times": {"this_property": ["Our DFT code, r²SCAN+U single point with Bader charges (36 atoms, 128 k-points, spin-polarised): 56 s on 16 vCPUs (AMD EPYC)."]}}